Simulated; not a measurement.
{"material": "amorphous Hf₅₉La₂₄Al₁₇ oxide", "family": "amorphous high-κ oxides", "design": {"base": "Hf", "second": "Al", "second_percent": 17, "third": "La", "third_percent": 24, "fourth": null, "fourth_percent": 0, "nitrogen": 0}, "nominal_atomic_percent": {"Al": 6.08, "Hf": 21.11, "La": 8.59, "O": 64.22}, "method": "One cell of this glass, which learned potentials quenched from the melt and DFT then relaxed. One cell's values scatter about the glass's. Springs kept the hot anions from pairing. So fast a quench leaves more disorder than a real glass has, and the composition may really crystallise or unmix. VASP then calculated the cells in r²SCAN+rVV10 at one k-point, without spin. A cell counts as relaxed if no force is over 0.15 eV/Å. A learned potential proposes how the ions follow a strain or a field, and directions in which it slides are pinned. That can leave one cell's modulus a fifth too high. The moduli are Voigt's averages, an upper bound. Neighbours are counted within 1.32 times the cation's usual distance to its three nearest anions, and their means are over the cations. The mean bond length averages each kind of bond's median. The formation energy is from the elements' crystals and molecules, whose runs had their own cutoff and k-meshes, with no correction. The electrons' responses are plain r²SCAN's. The spectrum is of independent electrons on a finer mesh, with the empty bands raised by HSE06's shift. Tauc's line is fitted where α is 30,000 to 200,000 per cm, and no gap is given where it ends well below the cells' lowest transitions. The index is at 633 nm, from ε∞ in a finite field, with that spectrum's dispersion.", "check_against_measurements": {"summary": "Against measurements on dense films and bulk glasses of oxides and oxynitrides, this method's mean error, and its root-mean-square error in a change, were: density 1% low and 5% (45 cases); Young's modulus 18% low and 21% (29 cases); index 1% high and 3% (34 cases); dielectric constant κ 3% low and 37% (76 cases); Tauc gap 13% low and 23% (31 cases, and 1 with no value). Over amorphous materials of all sorts, they were 1% high and 2% for 50 bond lengths, and 1% high and 13% for 53 coordination numbers. No formation energy or thermal conductivity was compared.", "properties": {"density": {"bar": "met", "least_change_taken_as_resolved": "12%"}, "Young's modulus": {"bar": "missed, with an error in a change of 21% (23% among films), against a bar of 11% and 64% for predicting no change", "least_change_taken_as_resolved": "26%"}, "refractive index": {"bar": "missed, with an error in a change of 4.1% among films, against a bar of 3.5% and 19% for predicting no change", "least_change_taken_as_resolved": "7%"}, "dielectric constant κ": {"bar": "missed, with an error in a change of 37% (45% among films), against a bar of 15% and 90% for predicting no change", "least_change_taken_as_resolved": "57%"}, "Tauc gap": {"bar": "missed, with an error in a change of 23%, against a bar of 9% and 39% for predicting no change", "least_change_taken_as_resolved": "26%"}, "mean bond length": {"bar": "missed, with an error in a change of 2.7% among films, against a bar of 2% and 22% for predicting no change", "least_change_taken_as_resolved": "4%"}, "mean coordination number": {"bar": "missed, with an error in a change of 13% (15% among films), against a bar of 10% and 69% for predicting no change", "least_change_taken_as_resolved": "17%"}}}, "atoms_in_the_cell": {"Al": 6, "Hf": 21, "La": 8, "O": 63}, "density_g_per_cm3": 7.598, "youngs_modulus_gpa": 119.812, "mean_coordination": 5.971, "mean_bond_length_angstrom": 2.173, "formation_energy_ev_per_atom": -3.656, "static_dielectric_constant": 17.751, "refractive_index": 1.999, "tauc_gap_ev": 5.619, "bulk_modulus_gpa": 95.316, "shear_modulus_gpa": 46.421, "electronic_dielectric_constant": 3.889, "hse06_gap_between_levels_at_gamma_ev": 5.392, "failures": [], "structure_from_the_learned_potential": {"cubic_cell_side_angstrom": 11.028, "positions_angstrom": {"Al": [[8.643, 4.006, 8.02], [3.598, 1.366, 10.631], [9.279, 1.673, 2.869], [5.89, 5.518, 10.823], [6.002, 0.095, 4.455], [4.646, 1.907, 6.493]], "Hf": [[8.849, 7.246, 7.401], [2.769, 4.858, 6.458], [2.884, 4.617, 9.768], [6.712, 0.052, 0.832], [0.315, 5.388, 1.46], [6.087, 5.008, 5.739], [1.462, 7.777, 7.593], [1.413, 1.773, 4.426], [3.557, 9.744, 9.422], [7.937, 2.304, 5.843], [0.305, 7.866, 10.558], [7.325, 4.895, 2.938], [4.315, 7.219, 3.993], [0.715, 2.298, 0.809], [6.017, 2.999, 9.18], [7.017, 10.632, 8.227], [9.901, 0.021, 10.375], [8.417, 2.973, 0.39], [2.784, 10.128, 5.76], [8.267, 7.646, 0.498], [3.219, 7.187, 1.029]], "La": [[5.127, 7.225, 8.202], [0.956, 1.794, 8.168], [0.642, 8.125, 3.929], [7.91, 8.484, 3.813], [9.834, 10.483, 6.116], [10.434, 4.926, 5.413], [3.857, 3.626, 2.325], [3.483, 10.772, 2.467]], "O": [[7.933, 3.831, 9.603], [4.292, 8.369, 2.302], [1.733, 8.786, 9.505], [8.196, 9.125, 7.73], [5.605, 4.291, 3.751], [6.97, 6.449, 7.005], [8.111, 6.629, 2.189], [7.36, 9.227, 1.376], [4.471, 10.302, 4.661], [6.998, 3.679, 7.255], [4.202, 5.478, 0.41], [0.461, 1.076, 6.023], [1.631, 3.939, 1.868], [8.628, 0.942, 1.349], [4.532, 3.68, 6.308], [1.234, 6.269, 6.196], [7.182, 10.081, 5.173], [9.494, 7.321, 5.603], [9.535, 5.421, 7.73], [4.342, 6.174, 5.904], [3.23, 8.962, 7.488], [2.469, 3.689, 7.994], [8.341, 3.18, 2.528], [8.116, 0.888, 7.194], [6.659, 1.969, 10.853], [3.14, 1.006, 6.428], [6.774, 4.524, 0.952], [0.893, 9.174, 6.274], [7.971, 4.379, 4.905], [1.548, 3.685, 5.285], [2.756, 1.627, 1.098], [10.002, 6.489, 0.239], [5.3, 4.949, 9.214], [4.213, 2.949, 10.215], [5.512, 1.43, 8.042], [3.25, 6.028, 2.885], [10.229, 3.851, 0.968], [9.758, 9.026, 10.967], [1.488, 3.23, 10.234], [10.868, 5.946, 3.281], [10.59, 10.967, 8.571], [8.864, 1.253, 4.48], [6.002, 1.623, 5.353], [4.062, 8.106, 10.498], [1.324, 7.937, 1.426], [2.868, 8.256, 4.791], [3.251, 1.899, 3.679], [9.939, 9.484, 3.933], [5.395, 9.559, 8.562], [0.02, 1.904, 2.902], [6.328, 6.638, 4.23], [10.693, 7.608, 8.543], [1.669, 6.029, 10.854], [0.486, 0.327, 0.442], [7.761, 10.753, 10.034], [5.95, 0.348, 2.678], [9.59, 3.03, 6.886], [4.693, 10.993, 0.041], [2.871, 6.189, 8.276], [9.904, 2.064, 10.313], [1.762, 10.709, 4.072], [2.732, 0.55, 9.359], [6.846, 6.922, 10.344]]}}, "structure_relaxed_by_dft": {"cubic_cell_side_angstrom": 10.963, "positions_angstrom": {"Al": [[8.62, 3.942, 8.02], [3.513, 1.343, 10.596], [9.157, 1.607, 2.846], [5.907, 5.446, 10.707], [6.007, 0.135, 4.522], [4.572, 1.917, 6.407]], "Hf": [[8.829, 7.175, 7.435], [2.756, 4.83, 6.47], [2.882, 4.598, 9.76], [6.669, 0.031, 0.739], [0.365, 5.24, 1.469], [6.086, 4.997, 5.762], [1.445, 7.725, 7.571], [1.439, 1.78, 4.35], [3.541, 9.736, 9.345], [7.939, 2.311, 5.797], [0.372, 7.915, 10.589], [7.281, 4.92, 2.939], [4.282, 7.035, 3.971], [0.663, 2.171, 0.817], [5.939, 2.93, 9.112], [6.955, 10.519, 7.91], [9.732, 0.027, 10.149], [8.329, 2.951, 0.395], [2.744, 10.074, 5.724], [8.257, 7.578, 0.458], [3.288, 7.185, 1.025]], "La": [[5.087, 7.208, 8.172], [0.897, 1.85, 8.052], [0.619, 8.105, 3.846], [7.659, 8.586, 3.693], [9.788, 10.373, 6.076], [10.392, 4.955, 5.389], [3.849, 3.567, 2.243], [3.527, 10.586, 2.493]], "O": [[7.81, 3.823, 9.565], [4.515, 8.196, 2.312], [1.751, 8.769, 9.43], [8.28, 9.071, 7.776], [5.488, 4.444, 3.707], [6.945, 6.399, 7.031], [8.054, 6.661, 2.215], [7.345, 9.158, 1.275], [4.465, 10.309, 4.705], [6.984, 3.635, 7.219], [4.236, 5.46, 0.388], [0.412, 1.075, 5.902], [1.59, 3.755, 2.015], [8.554, 0.942, 1.28], [4.506, 3.683, 6.278], [1.274, 6.256, 6.127], [7.026, 10.056, 5.541], [9.481, 7.278, 5.638], [9.526, 5.36, 7.783], [4.315, 6.163, 5.922], [3.204, 8.907, 7.408], [2.508, 3.641, 8.008], [8.238, 3.139, 2.542], [8.144, 0.997, 7.238], [6.549, 1.971, 10.835], [3.04, 1.048, 6.336], [6.767, 4.521, 0.964], [0.891, 9.088, 6.178], [7.916, 4.349, 4.877], [1.536, 3.648, 5.315], [2.652, 1.481, 1.128], [10.042, 6.503, 0.359], [5.227, 4.878, 9.128], [4.172, 2.925, 10.263], [5.417, 1.4, 7.941], [3.108, 5.979, 2.81], [10.146, 3.766, 0.976], [9.668, 8.983, 10.816], [1.466, 3.259, 10.271], [10.83, 5.907, 3.237], [10.593, 10.885, 8.419], [8.676, 1.113, 4.42], [5.981, 1.702, 5.309], [4.089, 8.08, 10.395], [1.531, 8.213, 1.386], [2.905, 8.273, 4.602], [3.322, 1.883, 3.659], [9.736, 9.371, 3.838], [5.35, 9.516, 8.462], [10.921, 1.821, 2.885], [6.354, 6.65, 4.29], [10.672, 7.537, 8.568], [1.705, 6.031, 10.928], [0.355, 0.256, 0.357], [7.612, 10.734, 9.845], [6.066, 0.16, 2.729], [9.597, 3.06, 6.807], [4.623, 10.911, 0.057], [2.809, 6.157, 8.273], [9.782, 2.071, 10.128], [1.751, 10.662, 4.006], [2.685, 0.591, 9.271], [6.87, 6.834, 10.208]]}}, "run_times": ["melt and quench on the learned potential PET-MAD-S 1.6 (with VASP's single points, to correct its pressure), 6 runs (98 to 103 atoms): 3,618 to 9,944 s each on 4 vCPUs (AMD EPYC, Intel Xeon).", "r²SCAN+rVV10 relaxation in VASP, 6 runs (98 to 103 atoms): 651 to 1,550 s each on 16 vCPUs (AMD EPYC).", "r²SCAN response to a field in VASP, 4 runs (98 to 103 atoms): 1,856 to 2,552 s each on 16 vCPUs (AMD EPYC).", "r²SCAN+rVV10 force constants in VASP, 4 runs (98 to 103 atoms): 1,028 to 1,394 s each on 16 vCPUs (AMD EPYC).", "r²SCAN+rVV10 elastic constants in VASP, 6 runs (98 to 103 atoms): 1,202 to 4,630 s each on 16 vCPUs (AMD EPYC, Intel Xeon).", "HSE06 levels in VASP, 4 runs (98 to 103 atoms): 217 to 456 s each on 16 vCPUs (AMD EPYC, Intel Xeon).", "r²SCAN optical spectrum in VASP, 4 runs (98 to 103 atoms): 873 to 1,263 s each on 16 vCPUs (AMD EPYC)."]}